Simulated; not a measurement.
{"series": "Core levels of the products of the adsorption of CCTBA on the metals, nitrides and oxides that meet in selective deposition", "what_changes": "the surface", "about": "These values are gathered from the members' own records, and the series may have further members that aren't given here. A pair of members is compared in the methods that have both. The methods disagree on it if two put it in opposite orders, each by more than any stated margin, and it's otherwise too close to tell if one is within that margin. Signs are counted likewise. A percentage is null where the mean size is within the margin. Agreement between methods doesn't show that they're right.", "quantities": [{"quantity": "Co 2p3/2 binding energy from the Fermi level, in eV", "methods_and_checks": ["Plane-wave PAW DFT in VASP 6.6.1, as the difference of total energies with and without a core hole, corrected on a surface for the hole's periodic images. Each functional takes the same structure, which r²SCAN+rVV10 in our DFT code relaxed, mostly from a learned potential's proposal. Each element's binding energies are tied to one measured line, so the functionals' agreement on their size shows little, and it's their changes between members that test them. The runs have a frozen core, and on our test molecules r²SCAN's 2p shifts of Al, Si, P and S were on average 6 to 7% larger than all-electron PySCF's, by up to 0.6 eV, and some metals' were off by as large a share or more. A small shift whose initial- and final-state parts nearly cancel can be off by a larger one. A member with unlike atoms of an element gives the sort that its note names. Unless the quantity names an element, that atom can be of another element from one member to the next, as the one that binds comes first. Outside metals each face has its own zero, its vacuum level, so a change of binding energy between faces includes that of their potentials, and spectra wouldn't show it as it stands. Members can differ in their site and coverage, and their own records have the known errors."], "members": [{"member": "Ru(0001), with a quarter layer of O in hcp hollows (2×2)", "note": "2p3/2 of Co in C12H9Co2O6, bonded to 5 C, and to 2 Ru of the surface; its sort is unchecked against measurements", "r²SCAN": 779.29, "RPBE": 779.34, "PBEsol": 779.34}, {"member": "Mo(110), with half a layer of O in threefold hollows (2×1)", "note": "2p3/2 of Co in C12H10Co2O6, bonded to 4 C and Co, and to 2 Mo of the surface; its sort is unchecked against measurements", "r²SCAN": 779.87, "RPBE": 779.84, "PBEsol": 779.83}], "agreement": {"margin": 0.1, "all methods": {"on_each_member's_sign": {"agree": 2, "disagree": 0}, "on_each_pair's_order": {"agree": 1, "disagree": 0}}, "RPBE against r²SCAN": {"on_each_member's_sign": {"agree": 2, "disagree": 0}, "on_each_pair's_order": {"agree": 1, "disagree": 0}, "mean_difference": 0.01, "mean_absolute_difference_as_percent_of_the_mean_size": 0.0, "mean_absolute_difference_in_changes_between_members_as_percent_of_their_mean_size": 13.8}, "PBEsol against r²SCAN": {"on_each_member's_sign": {"agree": 2, "disagree": 0}, "on_each_pair's_order": {"agree": 1, "disagree": 0}, "mean_difference": 0.005, "mean_absolute_difference_as_percent_of_the_mean_size": 0.0, "mean_absolute_difference_in_changes_between_members_as_percent_of_their_mean_size": 15.5}}}, {"quantity": "shift from free CCTBA's Co bonded to 5 C and Co, in eV", "methods_and_checks": ["Plane-wave PAW DFT in VASP 6.6.1, as the difference of total energies with and without a core hole, corrected on a surface for the hole's periodic images. Each functional takes the same structure, which r²SCAN+rVV10 in our DFT code relaxed, mostly from a learned potential's proposal. Each element's binding energies are tied to one measured line, so the functionals' agreement on their size shows little, and it's their changes between members that test them. The runs have a frozen core, and on our test molecules r²SCAN's 2p shifts of Al, Si, P and S were on average 6 to 7% larger than all-electron PySCF's, by up to 0.6 eV, and some metals' were off by as large a share or more. A small shift whose initial- and final-state parts nearly cancel can be off by a larger one. A member with unlike atoms of an element gives the sort that its note names. Unless the quantity names an element, that atom can be of another element from one member to the next, as the one that binds comes first. Outside metals each face has its own zero, its vacuum level, so a change of binding energy between faces includes that of their potentials, and spectra wouldn't show it as it stands. Members can differ in their site and coverage, and their own records have the known errors."], "members": [{"member": "Ru(0001), with a quarter layer of O in hcp hollows (2×2)", "note": "2p3/2 of Co in C12H9Co2O6, bonded to 5 C, and to 2 Ru of the surface; counted from free CCTBA's Co bonded to 5 C and Co; its sort is unchecked against measurements", "r²SCAN": -2.37, "RPBE": -2.38, "PBEsol": -2.21}, {"member": "Mo(110), with half a layer of O in threefold hollows (2×1)", "note": "2p3/2 of Co in C12H10Co2O6, bonded to 4 C and Co, and to 2 Mo of the surface; counted from free CCTBA's Co bonded to 5 C and Co; its sort is unchecked against measurements", "r²SCAN": -1.91, "RPBE": -1.99, "PBEsol": -1.87}], "agreement": {"margin": 0.1, "all methods": {"on_each_member's_sign": {"agree": 2, "disagree": 0}, "on_each_pair's_order": {"agree": 1, "disagree": 0}}, "RPBE against r²SCAN": {"on_each_member's_sign": {"agree": 2, "disagree": 0}, "on_each_pair's_order": {"agree": 1, "disagree": 0}, "mean_difference": -0.045, "mean_absolute_difference_as_percent_of_the_mean_size": 2.1, "mean_absolute_difference_in_changes_between_members_as_percent_of_their_mean_size": 15.2}, "PBEsol against r²SCAN": {"on_each_member's_sign": {"agree": 2, "disagree": 0}, "on_each_pair's_order": {"agree": 1, "disagree": 0}, "mean_difference": 0.1, "mean_absolute_difference_as_percent_of_the_mean_size": 4.7, "mean_absolute_difference_in_changes_between_members_as_percent_of_their_mean_size": 26.1}}}, {"quantity": "O 1s binding energy from the Fermi level, in eV", "methods_and_checks": ["Plane-wave PAW DFT in VASP 6.6.1, as the difference of total energies with and without a core hole, corrected on a surface for the hole's periodic images. Each functional takes the same structure, which r²SCAN+rVV10 in our DFT code relaxed, mostly from a learned potential's proposal. Each element's binding energies are tied to one measured line, so the functionals' agreement on their size shows little, and it's their changes between members that test them. The runs have a frozen core, and on our test molecules r²SCAN's 2p shifts of Al, Si, P and S were on average 6 to 7% larger than all-electron PySCF's, by up to 0.6 eV, and some metals' were off by as large a share or more. A small shift whose initial- and final-state parts nearly cancel can be off by a larger one. A member with unlike atoms of an element gives the sort that its note names. Unless the quantity names an element, that atom can be of another element from one member to the next, as the one that binds comes first. Outside metals each face has its own zero, its vacuum level, so a change of binding energy between faces includes that of their potentials, and spectra wouldn't show it as it stands. Members can differ in their site and coverage, and their own records have the known errors."], "members": [{"member": "Ru(0001), with a quarter layer of O in hcp hollows (2×2)", "note": "1s of O in C12H9Co2O6, bonded to C, and to Ru of the surface; the mean of 1 at 530.52 and 2 at 530.86 in r²SCAN; its sort is unchecked against measurements", "r²SCAN": 530.75, "RPBE": 530.77, "PBEsol": 530.92}, {"member": "Mo(110), with half a layer of O in threefold hollows (2×1)", "note": "1s of O in C12H10Co2O6, bonded to C, and to 2 Mo of the surface; its sort is unchecked against measurements", "r²SCAN": 531.51, "RPBE": 531.53, "PBEsol": 531.73}], "agreement": {"margin": 0.1, "all methods": {"on_each_member's_sign": {"agree": 2, "disagree": 0}, "on_each_pair's_order": {"agree": 1, "disagree": 0}}, "RPBE against r²SCAN": {"on_each_member's_sign": {"agree": 2, "disagree": 0}, "on_each_pair's_order": {"agree": 1, "disagree": 0}, "mean_difference": 0.02, "mean_absolute_difference_as_percent_of_the_mean_size": 0.0, "mean_absolute_difference_in_changes_between_members_as_percent_of_their_mean_size": 0.0}, "PBEsol against r²SCAN": {"on_each_member's_sign": {"agree": 2, "disagree": 0}, "on_each_pair's_order": {"agree": 1, "disagree": 0}, "mean_difference": 0.195, "mean_absolute_difference_as_percent_of_the_mean_size": 0.0, "mean_absolute_difference_in_changes_between_members_as_percent_of_their_mean_size": 6.6}}}, {"quantity": "shift from free CCTBA's O bonded to C, in eV", "methods_and_checks": ["Plane-wave PAW DFT in VASP 6.6.1, as the difference of total energies with and without a core hole, corrected on a surface for the hole's periodic images. Each functional takes the same structure, which r²SCAN+rVV10 in our DFT code relaxed, mostly from a learned potential's proposal. Each element's binding energies are tied to one measured line, so the functionals' agreement on their size shows little, and it's their changes between members that test them. The runs have a frozen core, and on our test molecules r²SCAN's 2p shifts of Al, Si, P and S were on average 6 to 7% larger than all-electron PySCF's, by up to 0.6 eV, and some metals' were off by as large a share or more. A small shift whose initial- and final-state parts nearly cancel can be off by a larger one. A member with unlike atoms of an element gives the sort that its note names. Unless the quantity names an element, that atom can be of another element from one member to the next, as the one that binds comes first. Outside metals each face has its own zero, its vacuum level, so a change of binding energy between faces includes that of their potentials, and spectra wouldn't show it as it stands. Members can differ in their site and coverage, and their own records have the known errors."], "members": [{"member": "Ru(0001), with a quarter layer of O in hcp hollows (2×2)", "note": "1s of O in C12H9Co2O6, bonded to C, and to Ru of the surface; the mean of 1 at -3.78 and 2 at -3.45 in r²SCAN; counted from free CCTBA's O bonded to C; its sort is unchecked against measurements", "r²SCAN": -3.56, "RPBE": -3.52, "PBEsol": -3.32}, {"member": "Mo(110), with half a layer of O in threefold hollows (2×1)", "note": "1s of O in C12H10Co2O6, bonded to C, and to 2 Mo of the surface; counted from free CCTBA's O bonded to C; its sort is unchecked against measurements", "r²SCAN": -2.91, "RPBE": -2.88, "PBEsol": -2.66}], "agreement": {"margin": 0.1, "all methods": {"on_each_member's_sign": {"agree": 2, "disagree": 0}, "on_each_pair's_order": {"agree": 1, "disagree": 0}}, "RPBE against r²SCAN": {"on_each_member's_sign": {"agree": 2, "disagree": 0}, "on_each_pair's_order": {"agree": 1, "disagree": 0}, "mean_difference": 0.035, "mean_absolute_difference_as_percent_of_the_mean_size": 1.1, "mean_absolute_difference_in_changes_between_members_as_percent_of_their_mean_size": 1.5}, "PBEsol against r²SCAN": {"on_each_member's_sign": {"agree": 2, "disagree": 0}, "on_each_pair's_order": {"agree": 1, "disagree": 0}, "mean_difference": 0.245, "mean_absolute_difference_as_percent_of_the_mean_size": 7.6, "mean_absolute_difference_in_changes_between_members_as_percent_of_their_mean_size": 1.5}}}, {"quantity": "C 1s binding energy from the Fermi level, in eV", "methods_and_checks": ["Plane-wave PAW DFT in VASP 6.6.1, as the difference of total energies with and without a core hole, corrected on a surface for the hole's periodic images. Each functional takes the same structure, which r²SCAN+rVV10 in our DFT code relaxed, mostly from a learned potential's proposal. Each element's binding energies are tied to one measured line, so the functionals' agreement on their size shows little, and it's their changes between members that test them. The runs have a frozen core, and on our test molecules r²SCAN's 2p shifts of Al, Si, P and S were on average 6 to 7% larger than all-electron PySCF's, by up to 0.6 eV, and some metals' were off by as large a share or more. A small shift whose initial- and final-state parts nearly cancel can be off by a larger one. A member with unlike atoms of an element gives the sort that its note names. Unless the quantity names an element, that atom can be of another element from one member to the next, as the one that binds comes first. Outside metals each face has its own zero, its vacuum level, so a change of binding energy between faces includes that of their potentials, and spectra wouldn't show it as it stands. Members can differ in their site and coverage, and their own records have the known errors."], "members": [{"member": "Ru(0001), with a quarter layer of O in hcp hollows (2×2)", "note": "1s of C in C12H9Co2O6, bonded to O and Co, and to 3 Ru of the surface; its sort is unchecked against measurements", "r²SCAN": 285.31, "RPBE": 285.31, "PBEsol": 285.52}, {"member": "Mo(110), with half a layer of O in threefold hollows (2×1)", "note": "1s of C in C12H10Co2O6, bonded to O, C and 2 Co; its sort is unchecked against measurements", "r²SCAN": 285.3, "RPBE": 285.29, "PBEsol": 285.48}], "agreement": {"margin": 0.1, "all methods": {"on_each_member's_sign": {"agree": 2, "disagree": 0}, "on_each_pair's_order": {"agree": 0, "disagree": 0, "too_close_to_tell": 1}}, "RPBE against r²SCAN": {"on_each_member's_sign": {"agree": 2, "disagree": 0}, "on_each_pair's_order": {"agree": 0, "disagree": 0, "too_close_to_tell": 1}, "mean_difference": -0.005, "mean_absolute_difference_as_percent_of_the_mean_size": 0.0, "mean_absolute_difference_in_changes_between_members_as_percent_of_their_mean_size": null}, "PBEsol against r²SCAN": {"on_each_member's_sign": {"agree": 2, "disagree": 0}, "on_each_pair's_order": {"agree": 0, "disagree": 0, "too_close_to_tell": 1}, "mean_difference": 0.195, "mean_absolute_difference_as_percent_of_the_mean_size": 0.1, "mean_absolute_difference_in_changes_between_members_as_percent_of_their_mean_size": null}}}, {"quantity": "shift from free CCTBA's C bonded to O and Co, in eV", "methods_and_checks": ["Plane-wave PAW DFT in VASP 6.6.1, as the difference of total energies with and without a core hole, corrected on a surface for the hole's periodic images. Each functional takes the same structure, which r²SCAN+rVV10 in our DFT code relaxed, mostly from a learned potential's proposal. Each element's binding energies are tied to one measured line, so the functionals' agreement on their size shows little, and it's their changes between members that test them. The runs have a frozen core, and on our test molecules r²SCAN's 2p shifts of Al, Si, P and S were on average 6 to 7% larger than all-electron PySCF's, by up to 0.6 eV, and some metals' were off by as large a share or more. A small shift whose initial- and final-state parts nearly cancel can be off by a larger one. A member with unlike atoms of an element gives the sort that its note names. Unless the quantity names an element, that atom can be of another element from one member to the next, as the one that binds comes first. Outside metals each face has its own zero, its vacuum level, so a change of binding energy between faces includes that of their potentials, and spectra wouldn't show it as it stands. Members can differ in their site and coverage, and their own records have the known errors."], "members": [{"member": "Ru(0001), with a quarter layer of O in hcp hollows (2×2)", "note": "1s of C in C12H9Co2O6, bonded to O and Co, and to 3 Ru of the surface; counted from free CCTBA's C bonded to O and Co (the mean of 6 such atoms, at 293.23 eV in r²SCAN, which lie from 293.15 to 293.38); its sort is unchecked against measurements", "r²SCAN": -2.71, "RPBE": -2.56, "PBEsol": -2.42}, {"member": "Mo(110), with half a layer of O in threefold hollows (2×1)", "note": "1s of C in C12H10Co2O6, bonded to O, C and 2 Co; counted from free CCTBA's C bonded to O and Co (the mean of 6 such atoms, at 293.23 eV in r²SCAN, which lie from 293.15 to 293.38); its sort is unchecked against measurements", "r²SCAN": -2.84, "RPBE": -2.71, "PBEsol": -2.61}], "agreement": {"margin": 0.1, "all methods": {"on_each_member's_sign": {"agree": 2, "disagree": 0}, "on_each_pair's_order": {"agree": 1, "disagree": 0}}, "RPBE against r²SCAN": {"on_each_member's_sign": {"agree": 2, "disagree": 0}, "on_each_pair's_order": {"agree": 1, "disagree": 0}, "mean_difference": 0.14, "mean_absolute_difference_as_percent_of_the_mean_size": 5.0, "mean_absolute_difference_in_changes_between_members_as_percent_of_their_mean_size": 15.4}, "PBEsol against r²SCAN": {"on_each_member's_sign": {"agree": 2, "disagree": 0}, "on_each_pair's_order": {"agree": 1, "disagree": 0}, "mean_difference": 0.26, "mean_absolute_difference_as_percent_of_the_mean_size": 9.4, "mean_absolute_difference_in_changes_between_members_as_percent_of_their_mean_size": 46.2}}}, {"quantity": "shift from free CCTBA's C bonded to H, C and 2 Co, in eV", "methods_and_checks": ["Plane-wave PAW DFT in VASP 6.6.1, as the difference of total energies with and without a core hole, corrected on a surface for the hole's periodic images. Each functional takes the same structure, which r²SCAN+rVV10 in our DFT code relaxed, mostly from a learned potential's proposal. Each element's binding energies are tied to one measured line, so the functionals' agreement on their size shows little, and it's their changes between members that test them. The runs have a frozen core, and on our test molecules r²SCAN's 2p shifts of Al, Si, P and S were on average 6 to 7% larger than all-electron PySCF's, by up to 0.6 eV, and some metals' were off by as large a share or more. A small shift whose initial- and final-state parts nearly cancel can be off by a larger one. A member with unlike atoms of an element gives the sort that its note names. Unless the quantity names an element, that atom can be of another element from one member to the next, as the one that binds comes first. Outside metals each face has its own zero, its vacuum level, so a change of binding energy between faces includes that of their potentials, and spectra wouldn't show it as it stands. Members can differ in their site and coverage, and their own records have the known errors."], "members": [{"member": "Ru(0001), with a quarter layer of O in hcp hollows (2×2)", "note": "1s of C in C12H9Co2O6, bonded to C and 2 Co, and to 2 Ru of the surface; counted from free CCTBA's C bonded to H, C and 2 Co; its sort is unchecked against measurements", "r²SCAN": -1.06, "RPBE": -1.08, "PBEsol": -0.88}, {"member": "Mo(110), with half a layer of O in threefold hollows (2×1)", "note": "1s of C in C12H10Co2O6, bonded to H, C and 2 Co; counted from free CCTBA's C bonded to H, C and 2 Co; its sort is unchecked against measurements", "r²SCAN": -1.1, "RPBE": -1.1, "PBEsol": -0.98}], "agreement": {"margin": 0.1, "all methods": {"on_each_member's_sign": {"agree": 2, "disagree": 0}, "on_each_pair's_order": {"agree": 0, "disagree": 0, "too_close_to_tell": 1}}, "RPBE against r²SCAN": {"on_each_member's_sign": {"agree": 2, "disagree": 0}, "on_each_pair's_order": {"agree": 0, "disagree": 0, "too_close_to_tell": 1}, "mean_difference": -0.01, "mean_absolute_difference_as_percent_of_the_mean_size": 0.9, "mean_absolute_difference_in_changes_between_members_as_percent_of_their_mean_size": null}, "PBEsol against r²SCAN": {"on_each_member's_sign": {"agree": 2, "disagree": 0}, "on_each_pair's_order": {"agree": 0, "disagree": 0, "too_close_to_tell": 1}, "mean_difference": 0.15, "mean_absolute_difference_as_percent_of_the_mean_size": 13.9, "mean_absolute_difference_in_changes_between_members_as_percent_of_their_mean_size": null}}}, {"quantity": "shift from the substrate's own line, of a surface atom that the species has changed, in eV", "methods_and_checks": ["Plane-wave PAW DFT in VASP 6.6.1, as the difference of total energies with and without a core hole, corrected on a surface for the hole's periodic images. Each functional takes the same structure, which r²SCAN+rVV10 in our DFT code relaxed, mostly from a learned potential's proposal. Each element's binding energies are tied to one measured line, so the functionals' agreement on their size shows little, and it's their changes between members that test them. The runs have a frozen core, and on our test molecules r²SCAN's 2p shifts of Al, Si, P and S were on average 6 to 7% larger than all-electron PySCF's, by up to 0.6 eV, and some metals' were off by as large a share or more. A small shift whose initial- and final-state parts nearly cancel can be off by a larger one. A member with unlike atoms of an element gives the sort that its note names. Unless the quantity names an element, that atom can be of another element from one member to the next, as the one that binds comes first. Outside metals each face has its own zero, its vacuum level, so a change of binding energy between faces includes that of their potentials, and spectra wouldn't show it as it stands. Members can differ in their site and coverage, and their own records have the known errors."], "members": [{"member": "Ru(0001), with a quarter layer of O in hcp hollows (2×2)", "note": "3d5/2 of surface Ru bonded to O and 9 Ru, and to 2 C and Co of the species; its sort is unchecked against measurements", "r²SCAN": 0.13, "RPBE": 0.14, "PBEsol": 0.14}, {"member": "Mo(110), with half a layer of O in threefold hollows (2×1)", "note": "3d5/2 of surface Mo bonded to O and 10 Mo, and to O of the species; its sort is unchecked against measurements", "r²SCAN": 0.36, "RPBE": 0.31, "PBEsol": 0.31}], "agreement": {"margin": 0.1, "all methods": {"on_each_member's_sign": {"agree": 2, "disagree": 0}, "on_each_pair's_order": {"agree": 1, "disagree": 0}}, "RPBE against r²SCAN": {"on_each_member's_sign": {"agree": 2, "disagree": 0}, "on_each_pair's_order": {"agree": 1, "disagree": 0}, "mean_difference": -0.02, "mean_absolute_difference_as_percent_of_the_mean_size": 12.2, "mean_absolute_difference_in_changes_between_members_as_percent_of_their_mean_size": 26.1}, "PBEsol against r²SCAN": {"on_each_member's_sign": {"agree": 2, "disagree": 0}, "on_each_pair's_order": {"agree": 1, "disagree": 0}, "mean_difference": -0.02, "mean_absolute_difference_as_percent_of_the_mean_size": 12.2, "mean_absolute_difference_in_changes_between_members_as_percent_of_their_mean_size": 26.1}}}]}